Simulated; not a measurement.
{"formula": "TlHgZrF7", "space_group": "Cmcm", "property": "Bader charges", "method": {"name": "r²SCAN, with Bader's analysis of the density", "program": "our DFT code", "known_error": "In our tests on over 100 crystals, our DFT code's and VASP's mean charges of an element differed by 0.01 e in the median, and by about 0.3 e at most, in perchlorates, where our DFT code's match a calculation with all the electrons."}, "notes": ["A Bader charge is not an oxidation state: in a salt it's usually smaller, and in an alloy it also counts how the atoms share the space.", "Our own script averages the atoms' charges, and gives any maximum of the density on a bond between two like atoms of a non-metal or metalloid to those atoms.", "The values leave out spin–orbit coupling.", "The remaining notes are on the crystal's structure and ground state.", "The gap of a halide in r²SCAN is typically 25 to 35% too narrow, by our tests.", "With spin–orbit coupling a gap in r²SCAN is usually too narrow, so it needn't be nearer the real one than the gap without."], "values": {"mean_charges_e": {"Tl": 0.93, "Hg": 1.41, "Zr": 2.88, "F": -0.74}, "mean_basin_volumes_Å3": {"Tl": 31.9, "Hg": 17.4, "Zr": 9.5, "F": 15.2}}, "structure": {"cell": {"a": 6.909, "b": 11.154, "c": 8.723}, "sites": [["Tl", "4a", 0, 0, 0], ["Hg", "4c", 0, 0.3101, 0.25], ["Zr", "4c", 0, 0.697, 0.25], ["F", "4c", 0, 0.5149, 0.25], ["F", "8f", 0, 0.2881, 0.5204], ["F", "8g", 0.1759, 0.8535, 0.25], ["F", "8g", 0.2084, 0.1436, 0.25]], "relaxed_in": "r²SCAN", "starting_structure": "a calculated one from the Open Quantum Materials Database"}, "ground_state": {"method": "r²SCAN", "program": "our DFT code", "energy_above_hull_meV_per_atom": 14, "magnetic_order": "none"}, "run_times": {"this_property": ["Our DFT code, r²SCAN single point with Bader charges (20 atoms, 144 k-points): 44 s on 4 vCPUs (Intel Xeon)."]}}